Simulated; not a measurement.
{"formula": "Fe11InO16", "space_group": "Cmcm", "property": "Mössbauer parameters", "of": {"nucleus": "57Fe"}, "method": {"name": "r²SCAN", "program": "dft", "known_error": ""}, "notes": ["The parameters are for atoms at rest. Velocities are for the γ ray of 14.41 keV. They are calculated without the U, on the structure and in the magnetic order that r²SCAN+U gave. The splitting has the sign of eQVzz, for the excited level's tabulated quadrupole moment Q of +160 mb (Stone, IAEA, INDC(NDS)-0833, 2021). A site's number counts its element's sites in the structure's order.", "The isomer shift is against α-iron, at room temperature, from the density at the nucleus by a straight line that is fitted to the measured shifts of 37 sites. It puts iron(III) oxides about 0.1 mm/s too high, and high-spin iron(II) salts as much too low. A negative field opposes the moment. The field isn't given as a value for a crystal with a gap, or with O, S, F, Cl or Br, since in high-spin iron(III) salts the functional gives only about 55% of the measured one, and in high-spin iron(II) salts the orbital and dipolar parts, which are left out, can cancel most of it.", "Spin–orbit coupling is left out, which can move the gradients at and beside In. In our tests it moved some heavy elements' by next to nothing, and Bi's in Bi₂Se₃ by over half.", "The gradients are those of the magnetic state, whose order, uneven filling of the orbitals or slight distortion can give a site a gradient or an asymmetry that the structure's symmetry forbids.", "Where the asymmetry is near 1, the signs and Vzz's axis say little.", "The remaining notes are on the crystal's structure and ground state.", "In our tests on oxides, the gap in r²SCAN with a U missed measured ones by 0.5 eV on average, and was about as often too wide as too narrow.", "r²SCAN+U can choose the wrong magnetic order, or give one to a crystal that really has none."], "caution": "Some of these results are doubtful; see the notes after them.", "values": {"sites": {"Fe1": {"isomer_shift_mm_per_s": 0.88, "quadrupole_splitting_mm_per_s": 1.93, "Vzz_1e21_V_per_m2": 11.5, "asymmetry": 0.24, "Vzz_axis": "along a", "contact_hyperfine_field_T": null, "spin_moment_in_atomic_sphere_μB": 3.54}, "Fe2": {"isomer_shift_mm_per_s": 0.52, "quadrupole_splitting_mm_per_s": 0.2, "Vzz_1e21_V_per_m2": 1.18, "asymmetry": 0.21, "Vzz_axis": "along c", "contact_hyperfine_field_T": null, "spin_moment_in_atomic_sphere_μB": 3.81}, "Fe3": {"isomer_shift_mm_per_s": 0.35, "quadrupole_splitting_mm_per_s": 0.29, "Vzz_1e21_V_per_m2": 1.54, "asymmetry": 0.93, "Vzz_axis": "along a", "contact_hyperfine_field_T": null, "spin_moment_in_atomic_sphere_μB": 3.56}, "Fe4": {"isomer_shift_mm_per_s": 0.83, "quadrupole_splitting_mm_per_s": 1.37, "Vzz_1e21_V_per_m2": 7.41, "asymmetry": 0.84, "Vzz_axis": "at 13° to its shortest bond (to O)", "contact_hyperfine_field_T": null, "spin_moment_in_atomic_sphere_μB": 3.54}, "Fe5": {"isomer_shift_mm_per_s": 0.59, "quadrupole_splitting_mm_per_s": -0.27, "Vzz_1e21_V_per_m2": -1.63, "asymmetry": 0.05, "Vzz_axis": "at 38° to its shortest bond (to O)", "contact_hyperfine_field_T": null, "spin_moment_in_atomic_sphere_μB": 3.68}, "Fe6": {"isomer_shift_mm_per_s": 0.74, "quadrupole_splitting_mm_per_s": 0.79, "Vzz_1e21_V_per_m2": 4.39, "asymmetry": 0.72, "Vzz_axis": "towards a neighbouring O", "contact_hyperfine_field_T": null, "spin_moment_in_atomic_sphere_μB": 3.59}, "Fe7": {"isomer_shift_mm_per_s": 0.37, "quadrupole_splitting_mm_per_s": 0.34, "Vzz_1e21_V_per_m2": 2.05, "asymmetry": 0.01, "Vzz_axis": "at 86° to its shortest bond (to O)", "contact_hyperfine_field_T": null, "spin_moment_in_atomic_sphere_μB": 3.57}}, "mean_isomer_shift_mm_per_s": 0.62}, "structure": {"cell": {"a": 11.978, "b": 17.108, "c": 6.016}, "sites": [["Fe", "4a", 0, 0, 0], ["Fe", "4b", 0, 0.5, 0], ["Fe", "4c", 0, 0.189, 0.25], ["Fe", "8d", 0.25, 0.25, 0], ["Fe", "8g", 0.1329, 0.3725, 0.25], ["Fe", "8g", 0.1178, 0.8786, 0.25], ["Fe", "8g", 0.2495, 0.0606, 0.25], ["In", "4c", 0, 0.6884, 0.25], ["O", "8f", 0, 0.1258, 0.5058], ["O", "8f", 0, 0.3837, 0.0259], ["O", "8g", 0.1157, 0.4984, 0.25], ["O", "8g", 0.1231, 0.996, 0.25], ["O", "8g", 0.1232, 0.2576, 0.25], ["O", "8g", 0.1375, 0.7591, 0.25], ["O", "16h", 0.2542, 0.1227, 0.5102]], "relaxed_in": "r²SCAN+U (U = 2.5 eV on Fe)", "starting_structure": "a calculated one from the Materials Project"}, "ground_state": {"method": "r²SCAN+U", "program": "dft", "energy_above_hull_meV_per_atom": 12, "magnetic_order": "ferrimagnetic"}, "notes_on_the_results": {"notes": ["At Fe1 the calculation gives a contact hyperfine field of −28.3 T.", "At Fe2 the calculation gives a contact hyperfine field of −27.1 T.", "At Fe3 the calculation gives a contact hyperfine field of −26.7 T.", "At Fe4 the calculation gives a contact hyperfine field of −25.1 T.", "At Fe5 the calculation gives a contact hyperfine field of −28.2 T.", "At Fe6 the calculation gives a contact hyperfine field of −27.7 T.", "At Fe7 the calculation gives a contact hyperfine field of −27.3 T.", "By Löwdin's projections, Fe1's d orbitals hold 6.17 electrons, and dxy + dx²−y² − (dxz + dyz)/2 − dz² is +0.57, with z along the axis of Vzz; Fe4's d orbitals hold 6.14 electrons, and dxy + dx²−y² − (dxz + dyz)/2 − dz² is +0.53, with z along the axis of Vzz; Fe6's d orbitals hold 6.09 electrons, and dxy + dx²−y² − (dxz + dyz)/2 − dz² is +0.32, with z along the axis of Vzz. These counts move charge from anions to cations, so they compare only between sites with like neighbours, and to about 0.03 electron. A positive imbalance makes Vzz more positive, but uneven p orbitals, which aren't counted, often outweigh it.", "By the DFT code in r²SCAN the crystal is a metal, with moments of up to 3.81 μB, so these values are of another state than the DFT code's in r²SCAN+U.", "The remaining notes are on the crystal's structure and ground state.", "The lowest calculated mixture of competing phases rests on the fitted energy of Fe, with which that metal's compounds are usually off by 0.1 eV for each of its atoms, and seldom by over 0.3. Alloys and other metal-rich compounds of Fe are left out in r²SCAN+U, and one of them might lower the mixture.", "The electrons with a U may settle in several states, and this is the lowest that a search found in this cell."]}, "run_times": {"this_property": ["r²SCAN single point, 3 runs (56 atoms, spin-polarised): from 94 s (16 k-points) to 5.3 min (144 k-points) on 16 vCPUs, summing to 9.6 min.", "r²SCAN single point with electric field gradients, 2 runs (56 atoms, spin-polarised): 2.8 min (96 k-points) and 3.0 min (180 k-points) on 16 vCPUs.", "Together these used 4.1 vCPU-hours."]}}